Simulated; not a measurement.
{"formula": "Ba3In3Sn8", "space_group": "Immm", "property": "Bader charges", "method": {"name": "r²SCAN, with Bader's analysis of the density", "program": "our DFT code", "known_error": "In our tests on over 100 crystals, our DFT code's and VASP's mean charges of an element differed by 0.01 e in the median, and by about 0.3 e at most, in perchlorates, where our DFT code's match a calculation with all the electrons."}, "notes": ["Sites are numbered by element in the order of the structure's list, and are given only where an element's atoms differ by 0.05 e or more.", "A Bader charge is not an oxidation state: in a salt it's usually smaller, and in an alloy it also counts how the atoms share the space.", "Our own script averages the atoms' charges, and gives any maximum of the density on a bond between two like atoms of a non-metal or metalloid to those atoms.", "Electrons between the atoms, as in an electride, count as an atom's unless the density has a maximum there.", "The values leave out spin–orbit coupling.", "The remaining notes are on the crystal's structure and ground state.", "r²SCAN puts grey tin, the reference for Sn, about 0.1 eV per atom too far below white tin, the metal (against the real difference in Mehl et al., arXiv:2010.07168). So a metal's formation energy can be about 0.1 eV too high for each Sn atom, as our fit to measured intermetallics also finds, with a wide scatter. That changes its energy above the hull only where elemental Sn is a competing phase."], "values": {"mean_charges_e": {"Ba": 1.24, "In": -0.1, "Sn": -0.43}, "charges_of_unlike_sites_e": {"Ba1": 1.28, "Ba2": 1.22, "Sn1": -0.38, "Sn2": -0.47}, "mean_basin_volumes_Å3": {"Ba": 29.7, "In": 29.1, "Sn": 33.6}}, "structure": {"cell": {"a": 5.196, "b": 11.633, "c": 14.73}, "sites": [["Ba", "2a", 0, 0, 0], ["Ba", "4i", 0, 0, 0.3061], ["In", "2d", 0.5, 0, 0.5], ["In", "4h", 0, 0.1868, 0.5], ["Sn", "8l", 0, 0.2773, 0.1489], ["Sn", "8l", 0, 0.3612, 0.3467]], "relaxed_in": "r²SCAN", "starting_structure": "a calculated one from the Alexandria database"}, "ground_state": {"method": "r²SCAN", "program": "our DFT code", "energy_above_hull_meV_per_atom": 91, "magnetic_order": "none"}, "run_times": {"this_property": ["Our DFT code, r²SCAN single point with Bader charges (14 atoms, 288 k-points): 14 s on 16 vCPUs (AMD EPYC)."]}}